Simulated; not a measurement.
{"formula": "Na2SiTeO6", "space_group": "R3", "property": "refractive index and optical absorption", "method": {"name": "r²SCAN by independent particles, moved to HSE06's gap, without excitons, local fields, phonons or spin–orbit coupling", "program": "dft", "known_error": "In our tests on 54 crystals with direct gaps over 1.2 eV, it missed the refractive index measured below the gap by 3% on average, while Abbe numbers were about a quarter too high, and absorption near the edge was often only half the measured."}, "notes": ["If p, d or f levels of Te form a band edge, spin–orbit coupling mixes them, which can brighten a weak or forbidden transition, though not one that parity forbids, and can shrink the spread between polarisations.", "The remaining notes are on the crystal's structure and ground state.", "The gap in r²SCAN is typically 20 to 30% too narrow, by our tests."], "values": {"refractive_index_at_long_wavelengths": 1.73, "electronic_permittivity": 2.98, "refractive_index_at_589_nm": 1.75, "refractive_index_at_589_nm_by_polarisation": {"across c": 1.77, "along c": 1.69}, "birefringence_at_long_wavelengths": 0.078, "birefringence_at_589_nm": 0.085, "abbe_number": 50, "onset_of_direct_absorption_at_1_per_μm_eV": 5.57, "onset_above_band_gap_eV": 0.3, "onset_of_direct_absorption_at_10_per_μm_eV": 5.92, "direct_absorption_at_589_nm_per_μm": 0, "efficiency_of_an_ideal_solar_cell_0.5_μm_thick_by_direct_absorption_percent": 0.0}, "structure": {"cell": {"a": 4.982, "c": 15.865}, "sites": [["Na", "3a", 0, 0, 0], ["Na", "3a", 0, 0, 0.2841], ["Si", "3a", 0, 0, 0.479], ["Te", "3a", 0, 0, 0.8045], ["O", "9b", 0.0123, 0.6178, 0.2079], ["O", "9b", 0.0243, 0.3948, 0.0757]], "relaxed_in": "r²SCAN", "starting_structure": "a calculated one, made by putting other elements into a structure from the Materials Project or the Crystallography Open Database and relaxing it with the learned potential PET-OMat"}, "ground_state": {"method": "r²SCAN", "program": "dft", "energy_above_hull_meV_per_atom": 24, "magnetic_order": "none"}, "notes_on_the_results": {"notes": ["Every transition is moved up by 1.13 eV, which makes the least direct gap 5.40 eV, as in HSE06. The band gap in HSE06 is 5.26 eV, and without phonons nothing is absorbed between the two.", "The transition across r²SCAN's least direct gap, at Γ, is weak: its Kane energy 2|p|²/m is 0.18 eV, as a mean over polarisations (0.27 across c and 0.00 along c). That is summed over the 2 transitions within about 0.03 eV of the lowest. The first transition at that point whose mean Kane energy is 1 eV or more lies 0.32 eV higher.", "Some polarisation reaches 1 per μm at 5.54 eV, and at 5.63 eV all of them do, a spread of 0.09 eV. By axis, it is first reached at 5.54 eV across c and 5.63 eV along c.", "Up to 12 eV, the mean ε₂, smoothed by 0.1 eV, has peaks of 2.4 at 6.6 eV, 2.3 at 7.1 eV and 5.4 at 11.0 eV.", "The onsets share the error of HSE06's gap. In our tests on crystals other than halides to which it gave 4 to 6 eV, HSE06 missed 14 measured band gaps by 0.4 eV on average, nearly always too narrow, and 28 edges of absorption by as much, either way."]}, "run_times": {"this_property": ["HSE06 single point with band energies (10 atoms, 4×4×4 k-mesh, bands at 2 k-points): 17 s on 16 vCPUs (Intel Xeon).", "r²SCAN single point with independent-particle optics (10 atoms, 196 k-points, 64 bands, k·p interpolation between the k-points): 40 s on 4 vCPUs (Intel Xeon).", "r²SCAN single point with independent-particle optics (10 atoms, 196 k-points, 1 k-point for the optics, 17 empty bands): 8 s on 4 vCPUs (AMD EPYC).", "Together these used 7.7 vCPU-minutes."]}}